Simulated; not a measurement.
{"formula": "AgAuCl4", "space_group": "C2/c", "property": "point defect", "of": {"defect": "Au vacancy"}, "method": {"name": "r²SCAN+rVV10 supercell at one k-point, searched from several starting structures in PBEsol, corrected for its size, and set against HSE06's band edges", "program": "VASP 6.6.1, with our DFT code for the band edges and the permittivity, and pydefect 0.10.1 for the correction"}, "notes": ["Charges from +1 to −3 were calculated, in a supercell of 60 atoms whose images lie 11.8 Å apart. There, at one mean-value k-point, away from Γ, VASP relaxed 30 defect structures with PBEsol, and then, with r²SCAN+rVV10, the best at each charge that the defect held. A relaxation stops, often at its first step in the second functional, once it is predicted to gain under 4 meV more in the first or 8 meV in the second, and that gain is counted. One that runs out of steps may have up to 50 meV left. The size correction (after Kumagai and Oba) uses a static permittivity of 5.8 to 8.4 by axis.", "The remaining notes are on the crystal's structure and ground state.", "r²SCAN+rVV10 puts Cu's and Ag's filled d levels too high, so such a compound's gap is typically 1 to 2 eV too narrow, and can close."], "caution": "Some of these results are doubtful; see the notes after them.", "structure": {"cell": {"a": 12.405, "b": 4.024, "c": 13.041, "beta": 117.84}, "sites": [["Ag", "4e", 0, 0.4836, 0.25], ["Au", "4a", 0, 0, 0], ["Cl", "8f", 0.1206, 0.016, 0.4087], ["Cl", "8f", 0.1404, 0.3197, 0.6502]], "relaxed_in": "r²SCAN+rVV10", "starting_structure": "a measured one from the Crystallography Open Database"}, "values": {"host_band_gap_eV": 1.77, "stable_charges": [1, 0, -1], "further_charges_may_be_stable": true, "transition_levels": [{"charges": "+1/0", "above_valence_band_eV": 0.39, "below_conduction_band_eV": 1.38}, {"charges": "0/-1", "above_valence_band_eV": 1.12, "below_conduction_band_eV": 0.65}], "formation_energy_with_fermi_level_at_valence_band_top_eV": {"+1": 2.11, "0": 2.5, "-1": 3.63}, "formation_energy_with_fermi_level_in_mid_gap_eV": 2.5, "growth_for_these_energies": {"chemical_potentials_from_elements_at_0_K_eV": {"Au": 0.0}, "in_equilibrium_with": ["elemental Au", "solid AgCl from the Materials Project"]}, "unpaired_electrons": {"+1": 0, "0": 1, "-1": 2}, "capture_of_a_carrier": {"charge_before": -1, "captures": "hole", "zero_phonon_line_eV": 1.12, "relaxation_energy_eV": 0.34, "mean_phonon_energy_meV": null, "huang_rhys_factor": null, "classical_barrier_to_nonradiative_capture_eV": null, "emission_peak_if_radiative_eV": 0.78, "emission_width_at_300_K_eV": 0.31}}, "ground_state": {"method": "r²SCAN+rVV10", "program": "our DFT code", "energy_above_hull_meV_per_atom": 0, "magnetic_order": "none"}, "notes_on_the_results": {"notes": ["Aligned by the mean electrostatic potential, HSE06's valence-band top lies 0.74 eV below r²SCAN+rVV10's, and its conduction-band bottom 0.36 eV above r²SCAN+rVV10's, whose gap is 0.67 eV with the supercell's settings. These values leave out spin–orbit coupling, which widens the ground state's gap by 0.03 eV. Unless it is said below, a deep level stays put while those edges move, so its depth changes by that edge's shift.", "At a charge of −1, with two unpaired electrons and 83% of the atoms' spin on two Ag and four Cl, its 4 nearest Cl (at first 2.31 Å away) move by up to 0.4 Å outwards. At a charge of 0, with one unpaired electron and 55% of the atoms' spin on one Ag and one Cl, one Cl atom nearby moves 1.9 Å, into the empty site, and then has 2 Cl at 2.30 Å. At a charge of +1, one Cl atom nearby moves 1.5 Å, and then has 1 Cl at 2.02 Å, while 2 other Cl atoms move 0.7 to 1.2 Å, and 4 atoms have between them formed 2 Cl–Cl bonds of 2.01 Å.", "By these energies the crystal can't form from Cl₂ at 1000 K and 1 bar (−1.20 eV for Cl), so the growth that needs the least of that gas is taken, whether or not it is the best.", "At a charge of −1 the defect can capture a hole from the valence-band top, which frees 1.12 eV. The atoms then rearrange, by 19.4 amu^½ Å in mass-weighted distance, and give 0.34 eV to phonons, so the emission peaks at 0.78 eV. Of that relaxation, 0.07 eV is the correction for the cell's size, mostly for the ions' polarisation beyond it. The motion and its forces are only those within the cell. An atom moves by 1.5 Å or more, so that distance is too long if a like site lies nearer. By the forces that set off that motion, the phonons' mean energy is 6 meV, and so the Huang–Rhys factor is 55. That makes the band 0.11 eV wide at half its height in the cold, and 0.31 eV at 300 K. The two states' parabolas cross 0.45 eV up, which is the classical barrier to capture without light. Any error in HSE06's gap passes into these energies. One pair of parabolas doesn't describe so long a move, so the phonons' energy, the Huang–Rhys factor and the barrier can't be trusted. In our tests in GaN, this method's emission peaks were 0.15 to 0.9 eV too low.", "At a charge of +1 at least one starting structure didn't settle, or rearranged the whole cell, and is left out. At a charge of −1 or above, the vacancy's holes can bond the anions around it in many ways. So further starting structures brought those anions together, or moved one towards the empty site. The most promising new structures, if any, were also relaxed in r²SCAN+rVV10, and count where it finds them clearly lower. A still lower one isn't ruled out.", "With the Fermi level at the conduction-band bottom, Ag on Au's site and a distant vacancy of Ag together cost 1.6 eV less, so there this vacancy may turn into such a pair.", "These numbers aren't settled, and are only for information. With the Fermi level at the valence-band top, the formation energy came out at 5.50 eV at a charge of −2 and 8.40 eV at −3.", "The level (+1/0) lies inside r²SCAN's own valence band, and would leave the gap if it moved with that edge to HSE06's. Each charge's spin was chosen at a k-point that splits degenerate levels, and in PBEsol unless another came close there, so a higher one may be the true one. Only the nearest neighbours are listed, so longer bonds may be left out."], "on_the_method": {"known_error": "This sort of defect wasn't checked systematically, but donors' levels deeper than 0.1 eV were 0.4 eV from measured ones on average, and anion vacancies' 0.6 eV; formation energies were 0.5 eV off for Schottky and Frenkel pairs, nearly all in halides, and a like calculation of neutral oxygen vacancies was 0.8 eV off."}}, "run_times": {"this_property": ["Our DFT code, r²SCAN single point, 2 runs (12 atoms): 18 s (36 k-points) and 40 s (162 k-points) on 4 vCPUs (AMD EPYC).", "Our DFT code, r²SCAN single point with band energies (12 atoms, 108 k-points, bands at 146 k-points): 13 s on 16 vCPUs (AMD EPYC).", "Our DFT code, r²SCAN single point with band energies (12 atoms, 108 k-points, bands at 5 k-points): 27 s on 4 vCPUs (AMD EPYC).", "Our DFT code, HSE06 single point with band energies (12 atoms, 64 k-points, bands at 1 k-point): 3.6 min on 16 vCPUs (Intel Xeon).", "Our DFT code, r²SCAN single point with band energies (12 atoms, 100 k-points, bands at 4 k-points): 12 s on 4 vCPUs (Intel Xeon).", "Our DFT code, r²SCAN DFPT Γ-point phonons, permittivity and Born charges with their ground state (12 atoms, 162 k-points, further k-points of its own for the field's response): 90 s on 16 vCPUs (Intel Xeon).", "pydefect, finite-size charge corrections, 33 runs: 2 to 3 s each on 4 vCPUs, summing to 70 s.", "Its runs, timed or not, include those on the perfect crystal, and any on an element, but not those behind its hull of competing phases."]}}